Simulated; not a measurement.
{"formula": "Y3Se2S2", "space_group": "C2/m", "property": "electric field gradients and quadrupole couplings", "method": {"name": "r²SCAN+rVV10", "program": "dft", "known_error": "In our tests on 74 crystals, 83 quadrupole couplings of various elements lay typically 10% from the measured ones, and within 25% four times in five, though small ones can be far off."}, "notes": ["The gradients are for atoms at rest. Vzz is the tensor's principal value of largest size. A coupling is the size of eQVzz/h, for the isotope's tabulated quadrupole moment Q (Stone, IAEA, INDC(NDS)-0833, 2021). A site's number counts its element's sites in the structure's order."], "caution": "Some of these results are doubtful; see the notes after them.", "values": {"sites": {"Y1": {"Vzz_1e21_V_per_m2": -4.13, "asymmetry": 0.03}, "Y2": {"Vzz_1e21_V_per_m2": 1.04, "asymmetry": 0.23}, "Se": {"Vzz_1e21_V_per_m2": -2.04, "asymmetry": 0.34}, "S": {"Vzz_1e21_V_per_m2": -0.23, "asymmetry": 0.71, "Vzz_axis": "at 88° to its shortest bond (to Y)", "isotope": "33S", "quadrupole_coupling_size_MHz": 0.382, "highest_NQR_line_MHz": 0.206}}}, "structure": {"cell": {"a": 13.358, "b": 4.021, "c": 6.905, "beta": 103.58}, "sites": [["Y", "2a", 0, 0, 0], ["Y", "4i", 0.2444, 0, 0.7376], ["Se", "4i", 0.3803, 0, 0.1368], ["S", "4i", 0.1367, 0, 0.3571]], "relaxed_in": "r²SCAN+rVV10", "starting_structure": "a calculated one from the Alexandria database"}, "ground_state": {"method": "r²SCAN+rVV10", "program": "dft", "energy_above_hull_meV_per_atom": 14, "magnetic_order": "none"}, "notes_on_the_results": {"notes": ["At S, a coarser mesh of k-points changes the gradient by 5%.", "By Löwdin's projections, S's p orbital along the axis of Vzz holds 1.61 electrons, and the two across it 1.59 each on average. These counts move charge from anions to cations, so they compare only between sites with like neighbours, and to about 0.03 electron. In our tests an imbalance of under 0.2 electron followed the gradient poorly.", "At Y1, Y2 and Se, a coarser mesh of k-points may change the gradient by up to a quarter, or by 0.04 × 10²¹ V/m² where it is small.", "The remaining notes are on the crystal's structure and ground state.", "Another structure of this formula, one from Alexandria in space group C2/m too but with its atoms arranged differently, lies 12 meV per atom below the crystal."]}, "run_times": {"this_property": ["r²SCAN+rVV10 single point with electric field gradients, 2 runs (7 atoms): 14 s (1,024 k-points) and 18 s (2,304 k-points) on 16 vCPUs (AMD EPYC).", "r²SCAN+rVV10 single point (7 atoms, 540 k-points): 11 s on 16 vCPUs (AMD EPYC).", "Together these used 11 vCPU-minutes."]}}